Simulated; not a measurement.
{"formula": "Ca2Au7Ga", "space_group": "P-4m2", "property": "Mössbauer parameters", "of": {"nucleus": "197Au"}, "method": {"name": "r²SCAN", "program": "dft", "known_error": "Those of linear gold(I) were 11 to 38% too small, and those of square-planar gold(III) up to 1.9 mm/s off, most of all where the measured one is near zero."}, "notes": ["Spin–orbit coupling is left out, which can move the gradients at and beside Au. In our tests it moved some heavy elements' by next to nothing, and Bi's in Bi₂Se₃ by over half.", "The line was fitted to shifts from −1.47 to +2.45 mm/s, so one outside that range may be further off."], "caution": "Some of these results are doubtful; see the notes after them.", "values": {"sites": {"Au1": {"isomer_shift_mm_per_s": null, "quadrupole_splitting_mm_per_s": 1.44, "Vzz_1e21_V_per_m2": 13.6, "asymmetry": 0, "Vzz_axis": "along c"}, "Au2": {"isomer_shift_mm_per_s": null, "quadrupole_splitting_mm_per_s": 1.46, "Vzz_1e21_V_per_m2": 13.8, "asymmetry": 0, "Vzz_axis": "along c"}, "Au3": {"isomer_shift_mm_per_s": null, "quadrupole_splitting_mm_per_s": -0.68, "Vzz_1e21_V_per_m2": -6.37, "asymmetry": 0, "Vzz_axis": "along c"}, "Au4": {"isomer_shift_mm_per_s": null, "quadrupole_splitting_mm_per_s": -3.1, "Vzz_1e21_V_per_m2": -29.0, "asymmetry": 0.23, "Vzz_axis": "along c (towards a neighbouring Au)"}, "Au5": {"isomer_shift_mm_per_s": null, "quadrupole_splitting_mm_per_s": -3.45, "Vzz_1e21_V_per_m2": -32.5, "asymmetry": 0.03, "Vzz_axis": "along c (towards a neighbouring Au)"}}}, "structure": {"cell": {"a": 3.972, "c": 13.284}, "sites": [["Ca", "2g", 0, 0.5, 0.2485], ["Au", "1a", 0, 0, 0], ["Au", "1b", 0.5, 0.5, 0], ["Au", "1c", 0.5, 0.5, 0.5], ["Au", "2g", 0, 0.5, 0.6457], ["Au", "2g", 0, 0.5, 0.8478], ["Ga", "1d", 0, 0, 0.5]], "relaxed_in": "r²SCAN", "starting_structure": "a calculated one from the Alexandria database"}, "ground_state": {"method": "r²SCAN", "program": "dft", "energy_above_hull_meV_per_atom": 75, "magnetic_order": "none"}, "notes_on_the_results": {"notes": ["The parameters are for atoms at rest. Velocities are for the γ ray of 77.3 keV. The splitting has the sign of eQVzz, for the ground level's tabulated quadrupole moment Q of +547 mb (Stone, IAEA, INDC(NDS)-0833, 2021). A site's number counts its element's sites in the structure's order.", "At Au1 the isomer shift comes out as +1.07 mm/s.", "At Au2 the isomer shift comes out as +1.06 mm/s.", "At Au3 the isomer shift comes out as +2.37 mm/s.", "At Au3, a coarser mesh of k-points changes the quadrupole splitting by 0.05 mm/s.", "At Au4 the isomer shift comes out as +3.76 mm/s.", "At Au5 the isomer shift comes out as +4.18 mm/s.", "By Löwdin's projections in the DFT code, Au2's d orbitals hold 9.75 electrons, and dxy + dx²−y² − (dxz + dyz)/2 − dz² is −0.02, with z along the axis of Vzz; Au4's d orbitals hold 9.69 electrons, and dxy + dx²−y² − (dxz + dyz)/2 − dz² is +0.04, with z along the axis of Vzz; Au5's d orbitals hold 9.73 electrons, and dxy + dx²−y² − (dxz + dyz)/2 − dz² is +0.04, with z along the axis of Vzz. These counts move charge from anions to cations, so they compare only between sites with like neighbours, and to about 0.03 electron. A positive imbalance makes Vzz more positive, but uneven p orbitals, which aren't counted, often outweigh it.", "The isomer shift is against a source in Pt, from the density at the nucleus by a straight line that is fitted to the measured shifts of 12 sites. It misses those by nearly a fifth of their range, so the shift isn't given as a value."]}, "run_times": {"this_property": ["r²SCAN single point with electric field gradients (10 atoms, 1,936 k-points): 1.9 min on 4 vCPUs (Intel Xeon).", "r²SCAN single point with electric field gradients on a coarser k-mesh as a check (10 atoms, 864 k-points): 4.0 min on 4 vCPUs (Intel Xeon).", "r²SCAN single point (10 atoms, 486 k-points): 69 s on 4 vCPUs (Intel Xeon).", "Together these used 28 vCPU-minutes."]}}